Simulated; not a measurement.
{"formula": "K2TlNpBr6", "space_group": "P2_1/c", "property": "band gap", "method": {"name": "HSE06, without phonons or spin–orbit coupling", "program": "dft", "known_error": "We have no test on such magnets, and in our tests on four magnetic dioxides of actinides HSE06 missed the measured gap by 0.3 eV on average."}, "notes": ["The least direct gap is taken within one spin.", "Spin–orbit coupling, which is left out, splits a partly filled f shell, and may change this gap markedly.", "Coordinates of k are in the reciprocal axes of the conventional cell.", "The remaining notes are on the crystal's structure and ground state.", "A partly filled 5f shell has several states in r²SCAN, and a calculation can end in one that is up to 0.1 eV per atom above the lowest, with another gap and another ranking of the magnetic orders.", "The ground state's moments on neptunium are the spins alone, without the orbital moments that spin–orbit coupling brings. The real moments on neptunium, and their order, may be quite different, or they may vanish.", "r²SCAN puts the filled 5f levels of neptunium too high and the empty ones too low, so the real gap may be much wider than r²SCAN's, as it was by 1.5 to 2 eV in our tests of three dioxides.", "r²SCAN+rVV10 can choose the wrong magnetic order, or give one to a crystal that really has none."], "caution": "The crystal's structure or ground state is in some doubt; see the notes after the results.", "values": {"band_gap_eV": 3.63, "gap_type": "indirect", "valence_top_at": "zone-boundary point k = (0, 0.5, 0.5)", "conduction_bottom_at": "zone-boundary point k = (0.5, 0, 0)", "least_direct_gap_eV": 3.72, "least_direct_gap_at": "zone-boundary point k = (0, 0.5, 0)", "band_gap_with_spin_orbit_eV": null}, "structure": {"cell": {"a": 7.56, "b": 8.553, "c": 12.988, "beta": 121.71}, "sites": [["K", "4e", 0.1998, 0.0991, 0.7443], ["Tl", "2a", 0, 0, 0], ["Np", "2d", 0.5, 0, 0.5], ["Br", "4e", 0.1249, 0.1678, 0.4375], ["Br", "4e", 0.2724, 0.7078, 0.4214], ["Br", "4e", 0.4183, 0.0677, 0.261]], "relaxed_in": "r²SCAN+rVV10", "starting_structure": "a calculated one from the Alexandria database"}, "ground_state": {"method": "r²SCAN+rVV10", "program": "dft", "energy_above_hull_meV_per_atom": 50, "band_gap_eV": 1.87, "band_gap_with_spin_orbit_eV": 1.7, "magnetic_order": "ferromagnetic", "kind_of_order_is_decided_in_this_method": false}, "notes_on_the_results": {"notes": ["Both edges belong to the majority spin.", "HSE06 with spin–orbit coupling isn't set up here for magnets. The change that the coupling makes in r²SCAN+rVV10 would leave a gap of 3.46 eV, but what it does to this partly filled shell there needn't hold in HSE06.", "The remaining notes are on the crystal's structure and ground state.", "The magnetic order is undecided, since the lowest states are too close to rank with confidence. The spins lie 7.6 Å or more apart and hardly couple, so they would be paramagnetic at all but the lowest temperatures."]}, "run_times": {"this_property": ["HSE06 single point with band energies, 2 runs (20 atoms, 12 k-points, bands at 6 k-points, spin-polarised): 5.0 to 10 min each on 32 vCPUs (AMD EPYC).", "PBEsol+U single point, 2 runs (20 atoms, 4 k-points, spin-polarised): 12 s to 3.9 min each on 4 vCPUs (AMD EPYC).", "PBEsol+U search for the lowest filling of the orbitals (20 atoms, 4 k-points, spin-polarised, light settings): 2.8 min on 4 vCPUs (AMD EPYC).", "Together these used 8.6 vCPU-hours."]}}